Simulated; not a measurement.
{"formula": "Sr2MnV2O8(OH)", "space_group": "P2_1", "property": "electric field gradients and quadrupole couplings", "method": {"name": "r²SCAN+U (U = 1.7 eV on Mn and 1 eV on V)", "program": "dft", "known_error": "In our tests on 74 crystals, none a known magnet or with a U, 83 quadrupole couplings lay typically 10% from the measured ones, but small ones can be far off, and in four salts with nearly degenerate d orbitals Fe's Mössbauer splittings were mostly 1.6 to 3 times too large."}, "notes": ["The gradients are for atoms at rest. Vzz is the tensor's principal value of largest size. A coupling is the size of eQVzz/h, for the isotope's tabulated quadrupole moment Q (Stone, IAEA, INDC(NDS)-0833, 2021). A site's number counts its element's sites in the structure's order.", "The gradients are those of the magnetic state, whose order, uneven filling of the orbitals or slight distortion can give a site a gradient or an asymmetry that the structure's symmetry forbids. Where it makes a site's atoms differ, the largest is given. An NQR line leaves out the hyperfine field of that order, which would split it.", "Our tests had no ²H. Where water or a CH₃, NH₃ or NH₄ group turns, a measured coupling is an average, and can be far smaller.", "The remaining notes are on the crystal's structure and ground state.", "In our tests on oxides, the gap in r²SCAN with a U missed measured ones by 0.5 eV on average, and was about as often too wide as too narrow.", "r²SCAN+U can choose the wrong magnetic order, or give one to a crystal that really has none."], "caution": "Some of these results are doubtful; see the notes after them.", "structure": {"cell": {"a": 7.606, "b": 6.151, "c": 8.654, "beta": 111.14}, "sites": [["Sr", "2a", 0.1682, 0, 0.0903], ["Sr", "2a", 0.2322, 0.539, 0.7412], ["Mn", "2a", 0.489, 0.27, 0.4966], ["V", "2a", 0.0453, 0.5182, 0.3225], ["V", "2a", 0.4595, 0.5252, 0.16], ["O", "2a", -0.0022, 0.795, 0.8018], ["O", "2a", 0.0327, 0.2397, 0.8034], ["O", "2a", 0.0671, 0.9853, 0.5426], ["O", "2a", 0.2315, 0.5556, 0.0473], ["O", "2a", 0.2847, 0.5342, 0.445], ["O", "2a", 0.3319, 0.0119, 0.4252], ["O", "2a", 0.4284, 0.0031, 0.9726], ["O", "2a", 0.4684, 0.2554, 0.7108], ["O", "2a", 0.5041, 0.7836, 0.7226], ["H", "2a", 0.2323, 0.0043, 0.4768]], "relaxed_in": "r²SCAN+U (U = 1.7 eV on Mn and 1 eV on V)", "starting_structure": "a calculated one from the Open Quantum Materials Database"}, "values": {"sites": {"Sr1": {"Vzz_1e21_V_per_m2": -4.97, "asymmetry": 0.33, "isotope": "87Sr", "quadrupole_coupling_size_MHz": 36.7, "highest_NQR_line_MHz": 6.06}, "Sr2": {"Vzz_1e21_V_per_m2": -7.06, "asymmetry": 0.09, "isotope": "87Sr", "quadrupole_coupling_size_MHz": 52.0, "highest_NQR_line_MHz": 8.67}, "Mn": {"Vzz_1e21_V_per_m2": -4.09, "asymmetry": 0.26, "isotope": "55Mn", "quadrupole_coupling_size_MHz": 32.6, "highest_NQR_line_MHz": 9.66}, "V1": {"Vzz_1e21_V_per_m2": -2.18, "asymmetry": 0.42, "Vzz_axis": "at 49° to its shortest bond (to O)", "isotope": "51V", "quadrupole_coupling_size_MHz": 2.75, "highest_NQR_line_MHz": 0.578}, "V2": {"Vzz_1e21_V_per_m2": 1.56, "asymmetry": 0.86, "Vzz_axis": "at 69° to its shortest bond (to O)", "isotope": "51V", "quadrupole_coupling_size_MHz": 1.97, "highest_NQR_line_MHz": 0.387}, "O1": {"Vzz_1e21_V_per_m2": 1.79, "asymmetry": 0.76, "isotope": "17O", "quadrupole_coupling_size_MHz": 1.11, "highest_NQR_line_MHz": 0.305}, "O2": {"Vzz_1e21_V_per_m2": 1.67, "asymmetry": 0.74, "isotope": "17O", "quadrupole_coupling_size_MHz": 1.03, "highest_NQR_line_MHz": 0.286}, "O3": {"Vzz_1e21_V_per_m2": 2.09, "asymmetry": 0.8, "isotope": "17O", "quadrupole_coupling_size_MHz": 1.29, "highest_NQR_line_MHz": 0.354}, "O4": {"Vzz_1e21_V_per_m2": -2.02, "asymmetry": 0.27, "isotope": "17O", "quadrupole_coupling_size_MHz": 1.25, "highest_NQR_line_MHz": 0.37}, "O5": {"Vzz_1e21_V_per_m2": -2.67, "asymmetry": 0.94, "isotope": "17O", "quadrupole_coupling_size_MHz": 1.65, "highest_NQR_line_MHz": 0.441}, "O6": {"Vzz_1e21_V_per_m2": -6.96, "asymmetry": 0.91, "isotope": "17O", "quadrupole_coupling_size_MHz": 4.31, "highest_NQR_line_MHz": 1.16}, "O7": {"Vzz_1e21_V_per_m2": -1.45, "asymmetry": 0.78, "isotope": "17O", "quadrupole_coupling_size_MHz": 0.896, "highest_NQR_line_MHz": 0.246}, "O8": {"Vzz_1e21_V_per_m2": 4.91, "asymmetry": 0.48, "isotope": "17O", "quadrupole_coupling_size_MHz": 3.04, "highest_NQR_line_MHz": 0.874}, "O9": {"Vzz_1e21_V_per_m2": 4.82, "asymmetry": 0.43, "isotope": "17O", "quadrupole_coupling_size_MHz": 2.98, "highest_NQR_line_MHz": 0.866}, "H": {"Vzz_1e21_V_per_m2": 2.43, "asymmetry": 0.04, "isotope": "2H", "quadrupole_coupling_size_MHz": 0.168, "highest_NQR_line_MHz": 0.128}}}, "ground_state": {"method": "r²SCAN+U", "program": "dft", "energy_above_hull_meV_per_atom": 0, "magnetic_order": "ferromagnetic", "kind_of_order_is_decided_in_this_method": false}, "notes_on_the_results": {"notes": ["By Löwdin's projections, V1's d orbitals hold 3.26 electrons, and dxy + dx²−y² − (dxz + dyz)/2 − dz² is −0.03, with z along the axis of Vzz; V2's d orbitals hold 3.26 electrons, and dxy + dx²−y² − (dxz + dyz)/2 − dz² is +0.10, with z along the axis of Vzz. These counts move charge from anions to cations, so they compare only between sites with like neighbours, and to about 0.03 electron. A positive imbalance makes Vzz more positive, but uneven p orbitals, which aren't counted, often outweigh it.", "Where the asymmetry is near 1, Vzz's sign and axis say little.", "The remaining notes are on the crystal's structure and ground state.", "The magnetic order is undecided, since the lowest states are too close to rank with confidence.", "The electrons with a U may settle in several states, and this is the lowest that a search found in this cell."]}, "run_times": {"this_property": ["r²SCAN+U single point with electric field gradients (30 atoms, 120 k-points, spin-polarised): 92 s on 16 vCPUs (Intel Xeon).", "r²SCAN+U single point (30 atoms, 120 k-points, spin-polarised): 3.5 min on 16 vCPUs (Intel Xeon).", "Together these used 81 vCPU-minutes."]}}